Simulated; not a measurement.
{"material": "amorphous Ge₂₉As₁₆S₅₅", "family": "infrared chalcogenide glasses", "design": {"base": "S", "second": "Ge", "second_percent": 29, "third": "As", "third_percent": 16, "fourth": null, "fourth_percent": 0}, "nominal_atomic_percent": {"As": 16.0, "Ge": 29.0, "S": 55.0}, "method": "One cell of this glass, which learned potentials quenched from the melt and DFT then relaxed. One cell's values scatter about the glass's. The melts were cooled under a load, which was chosen to bring six trial glasses near their measured densities. So fast a quench leaves more disorder than a real glass has, and the composition may really crystallise or unmix. VASP then calculated the cells in r²SCAN+rVV10 at one k-point, without spin. A cell counts as relaxed if no force is over 0.15 eV/Å. A learned potential proposes how the ions follow a strain or a field, and directions in which it slides are pinned. That can leave one cell's modulus a fifth too high. The moduli are Voigt's averages, an upper bound. Neighbours are counted within 0.4 Å of the sum of their covalent radii but not across four-membered rings, and their means are over the atoms. The mean bond length averages each kind of bond's median. The formation energy is from the elements' crystals and molecules, whose runs had their own cutoff and k-meshes, with no correction. The electrons' responses are plain r²SCAN's. The spectrum is of independent electrons on a finer mesh, with the empty bands raised by HSE06's shift. Tauc's line is fitted where α is 100,000 to 400,000 per cm. The index is at 1550 nm, from that spectrum alone. The index leaves out the defects' absorption, below the Tauc gap or under 0.25 eV in r²SCAN. A nearly gapless cell's index can be a fifth from the others'.", "check_against_measurements": {"summary": "Against measurements on chalcogenide films and glasses, this method's mean error, and its root-mean-square error in a change, were: density 3% low and 4% (32 cases, and 1 with no value); Young's modulus 14% low and 20% (32 cases); index 7% high and 11% (18 cases); dielectric constant κ 4% high and 24% (8 cases, and 2 with no value); Tauc gap 22% low and 29% (27 cases). Over amorphous materials of all sorts, they were 1% high and 2% for 50 bond lengths, and 1% high and 13% for 53 coordination numbers. Between like materials the Tauc gap did no better than predicting no change. There were too few cases to judge dielectric constant κ. No formation energy or thermal conductivity was compared.", "properties": {"density": {"bar": "met", "least_change_taken_as_resolved": "10%"}, "Young's modulus": {"bar": "missed, with an error in a change of 20%, against a bar of 13% and 44% for predicting no change", "least_change_taken_as_resolved": "22%"}, "refractive index": {"bar": "missed, with an error in a change of 11%, against a bar of 3.5% and 22% for predicting no change", "least_change_taken_as_resolved": "13%"}, "mean bond length": {"bar": "missed, with an error in a change of 2.7% among films, against a bar of 2% and 22% for predicting no change", "least_change_taken_as_resolved": "4%"}, "mean coordination number": {"bar": "missed, with an error in a change of 13% (15% among films), against a bar of 10% and 69% for predicting no change", "least_change_taken_as_resolved": "17%"}}, "failed": {"Tauc gap, between like materials": "an error in a change of 29%, against a bar of 9% and 24% for predicting no change"}}, "atoms_in_the_cell": {"As": 16, "Ge": 29, "S": 55}, "density_g_per_cm3": 3.282, "youngs_modulus_gpa": 27.19, "mean_coordination": 2.68, "mean_bond_length_angstrom": 2.293, "formation_energy_ev_per_atom": -0.188, "bulk_modulus_gpa": 18.496, "shear_modulus_gpa": 10.833, "failures": [], "structure_from_the_learned_potential": {"cubic_cell_side_angstrom": 13.675, "positions_angstrom": {"As": [[2.647, 0.801, 3.748], [12.035, 13.632, 2.268], [4.894, 4.534, 13.476], [5.201, 1.635, 12.17], [4.81, 1.147, 5.002], [0.307, 3.656, 8.621], [3.62, 11.252, 6.119], [7.728, 5.736, 6.314], [0.364, 7.58, 12.357], [4.819, 0.721, 7.539], [11.177, 5.46, 10.155], [8.64, 5.078, 0.653], [4.245, 12.609, 4.123], [12.521, 6.695, 8.412], [6.681, 13.004, 0.927], [12.949, 3.745, 10.868]], "Ge": [[12.158, 9.178, 8.253], [6.206, 5.214, 11.626], [12.958, 2.843, 0.963], [11.698, 0.459, 4.684], [0.769, 7.026, 9.91], [13.65, 11.214, 5.592], [2.901, 9.015, 13.231], [12.657, 9.312, 2.698], [3.49, 7.423, 7.461], [13.377, 0.635, 11.543], [9.175, 9.213, 9.606], [10.128, 1.051, 10.205], [8.677, 13.342, 3.536], [9.824, 3.925, 8.587], [11.85, 6.099, 1.759], [4.475, 0.439, 0.518], [2.975, 0.888, 9.587], [2.576, 5.815, 5.167], [5.595, 5.94, 3.416], [13.106, 3.905, 4.229], [3.72, 12.103, 11.734], [6.018, 11.483, 2.732], [5.329, 9.112, 2.175], [10.841, 6.972, 5.416], [9.633, 9.469, 1.939], [6.358, 5.938, 1.094], [7.589, 2.894, 9.195], [11.546, 11.379, 10.852], [6.444, 8.107, 9.46]], "S": [[5.685, 8.08, 4.097], [11.391, 2.044, 11.76], [13.189, 10.732, 9.473], [11.149, 4.951, 3.576], [3.789, 1.854, 2.084], [0.409, 10.913, 3.397], [3.153, 2.187, 11.376], [8.638, 7.315, 5.002], [5.858, 4.17, 9.627], [10.5, 9.43, 11.389], [10.793, 1.919, 8.278], [11.091, 1.966, 1.782], [3.455, 5.184, 3.255], [10.105, 9.841, 7.694], [2.613, 8.005, 5.491], [6.68, 4.472, 4.707], [12.328, 12.451, 12.586], [4.472, 10.02, 11.978], [2.831, 12.707, 0.019], [9.991, 12.567, 9.752], [2.278, 12.469, 10.073], [0.597, 1.502, 13.549], [1.366, 1.713, 8.241], [11.892, 12.438, 6.152], [5.05, 12.148, 7.599], [8.137, 1.681, 10.974], [3.139, 9.309, 1.761], [7.205, 10.163, 9.934], [1.644, 4.929, 10.01], [7.295, 0.951, 2.365], [5.197, 7.138, 10.973], [6.994, 1.472, 7.503], [8.455, 7.109, 9.263], [0.754, 3.437, 2.557], [10.86, 9.139, 4.006], [6.456, 8.165, 0.52], [12.809, 2.193, 5.605], [5.525, 8.345, 7.438], [2.38, 8.396, 9.122], [11.662, 9.808, 0.815], [1.693, 12.414, 6.451], [13.385, 9.156, 6.376], [7.603, 11.518, 4.308], [5.548, 13.241, 11.174], [3.622, 5.219, 7.063], [9.692, 4.521, 6.425], [12.38, 4.81, 0.031], [9.932, 7.028, 0.992], [9.542, 0.988, 5.051], [0.909, 9.772, 12.59], [13.641, 7.327, 2.335], [2.449, 6.843, 12.869], [0.4, 5.393, 5.535], [8.43, 5.416, 12.102], [10.164, 12.395, 2.163]]}}, "structure_relaxed_by_dft": {"cubic_cell_side_angstrom": 13.688, "positions_angstrom": {"As": [[3.029, 1.121, 3.83], [12.186, 13.559, 2.288], [4.846, 4.615, 13.468], [5.068, 1.616, 12.085], [5.322, 1.14, 4.842], [0.097, 3.582, 8.64], [3.674, 11.446, 6.14], [7.709, 5.83, 6.342], [0.221, 7.47, 12.239], [4.954, 1.093, 7.328], [11.116, 5.531, 10.208], [8.63, 5.062, 0.613], [4.37, 12.754, 4.071], [12.398, 6.686, 8.367], [6.781, 13.094, 0.775], [12.799, 3.763, 10.917]], "Ge": [[12.117, 9.18, 8.292], [6.176, 5.247, 11.607], [13.072, 2.763, 0.912], [11.768, 0.393, 4.676], [0.71, 6.983, 9.791], [0.035, 11.179, 5.624], [2.803, 8.816, 13.236], [12.705, 9.233, 2.746], [3.476, 7.556, 7.424], [13.417, 0.531, 11.537], [9.112, 9.28, 9.671], [10.158, 1.074, 10.209], [8.781, 13.319, 3.453], [9.788, 3.992, 8.678], [11.861, 5.99, 1.781], [4.546, 0.532, 0.533], [2.954, 0.719, 9.638], [2.58, 5.878, 5.165], [5.618, 6.014, 3.404], [13.157, 3.848, 4.202], [3.489, 12.036, 12.083], [6.021, 11.55, 2.54], [5.338, 9.143, 2.082], [10.903, 6.929, 5.374], [9.677, 9.441, 1.957], [6.342, 5.958, 1.06], [7.609, 2.89, 9.241], [11.542, 11.379, 10.879], [6.368, 8.186, 9.459]], "S": [[5.73, 8.159, 4.054], [11.255, 2.191, 11.802], [13.225, 10.612, 9.59], [11.154, 4.799, 3.575], [3.904, 2.088, 1.967], [0.486, 10.818, 3.442], [3.11, 2.316, 11.332], [8.696, 7.445, 5.133], [5.867, 4.175, 9.623], [10.427, 9.478, 11.461], [10.792, 2.003, 8.287], [11.218, 1.844, 1.745], [3.483, 5.216, 3.272], [10.076, 9.94, 7.777], [2.594, 8.087, 5.432], [6.821, 4.569, 4.622], [12.225, 12.468, 12.637], [4.332, 9.952, 12.06], [3.055, 12.554, 0.54], [10.204, 12.627, 9.576], [1.759, 12.61, 10.843], [0.687, 1.379, 13.56], [1.158, 1.683, 8.393], [11.941, 12.391, 6.149], [5.05, 12.455, 7.541], [8.062, 1.49, 10.905], [3.132, 8.981, 1.762], [7.143, 10.22, 10.037], [1.567, 4.898, 9.885], [7.553, 0.98, 2.194], [5.09, 7.115, 10.888], [7.177, 1.607, 7.404], [8.38, 7.19, 9.241], [0.815, 3.469, 2.513], [10.892, 9.129, 4.037], [6.555, 8.185, 0.489], [12.937, 2.099, 5.56], [5.46, 8.585, 7.449], [2.322, 8.421, 9.112], [11.725, 9.698, 0.841], [1.687, 12.498, 6.455], [13.389, 9.132, 6.431], [7.617, 11.5, 4.125], [5.279, 13.123, 11.28], [3.687, 5.356, 7.048], [9.627, 4.579, 6.494], [12.398, 4.731, 0.02], [9.974, 6.968, 0.988], [9.608, 0.909, 5.042], [0.802, 9.617, 12.7], [13.645, 7.213, 2.425], [2.29, 6.673, 12.809], [0.45, 5.27, 5.606], [8.406, 5.468, 12.075], [10.315, 12.306, 2.18]]}}, "run_times": ["melt and quench on a learned NEP in LAMMPS, and an anneal on PET-MAD-S 1.6, 6 runs (100 atoms): 772 to 1,557 s each on 4 vCPUs (AMD EPYC, Intel Xeon).", "r²SCAN+rVV10 relaxation in VASP, 6 runs (100 atoms): 372 to 7,553 s each on 16 vCPUs (AMD EPYC).", "r²SCAN response to a field in VASP, 2 runs (100 atoms): 2,012 to 3,920 s each on 16 vCPUs (AMD EPYC).", "r²SCAN+rVV10 force constants in VASP, 2 runs (100 atoms): 655 to 955 s each on 16 vCPUs (AMD EPYC).", "r²SCAN+rVV10 elastic constants in VASP, 6 runs (100 atoms): 788 to 4,052 s each on 16 vCPUs (AMD EPYC, Intel Xeon).", "HSE06 levels in VASP, 4 runs (100 atoms): 128 to 1,866 s each on 16 vCPUs (AMD EPYC).", "r²SCAN optical spectrum in VASP, 4 runs (100 atoms): 561 to 997 s each on 16 vCPUs (AMD EPYC).", "r²SCAN response to a field in VASP, with no result, 2 runs: 118 to 415 s each on 16 vCPUs (AMD EPYC)."]}